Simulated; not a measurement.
{"formula": "Ca3Ni2Si3", "space_group": "Cmcm", "property": "plasma frequency and Fermi velocity", "method": {"name": "r²SCAN", "program": "The DFT code and BoltzTraP2 26.3.1", "known_error": "In our tests on 28 metals, its plasma frequencies missed the measured ones by 13% in the median and were mostly too high, most of all in the magnets Fe and FeSn, at 1.7 and 2.6 times the measured."}, "notes": ["BoltzTraP2 interpolated the bands from 350 irreducible k-points. The sums over the Fermi surface are at 300 K, without spin–orbit coupling. The plasma frequency is Drude's, unscreened. All electrons are taken to have one mean free path λ, which isn't calculated. Correlations that make electrons heavier are left out."], "structure": {"cell": {"a": 4.036, "b": 10.832, "c": 14.179}, "sites": [["Ca", "4c", 0, 0.1383, 0.25], ["Ca", "8f", 0, 0.4348, 0.1077], ["Ni", "8f", 0, 0.2754, 0.6044], ["Si", "4c", 0, 0.8342, 0.25], ["Si", "8f", 0, 0.1697, 0.0385]], "relaxed_in": "r²SCAN", "starting_structure": "a calculated one from the Alexandria database"}, "values": {"plasma_frequency_eV": 3.66, "rms_fermi_velocity_1e5_m_per_s": 4.17, "resistivity_times_mean_free_path_1e-16_ohm_m2": 16.7, "lowest_plasma_frequency_eV": 2.38, "highest_plasma_frequency_eV": 4.8, "resistivity_times_mean_free_path_along_best_axis_1e-16_ohm_m2": 10.1, "resistivity_times_mean_free_path_along_worst_axis_1e-16_ohm_m2": 33.4}, "ground_state": {"method": "r²SCAN", "program": "dft", "energy_above_hull_meV_per_atom": 79, "magnetic_order": "none"}, "notes_on_the_results": {"notes": ["The plasma frequency is 4.80 eV along a, 3.40 along c and 2.38 along b, with a root mean square of 3.66. On their own k-mesh, these sums have 0.57 states per eV and atom at the Fermi level.", "The resistivity times λ is 10.1 × 10⁻¹⁶ Ω m² along a, 19.6 along c and 33.4 along b, with a harmonic mean of 16.7."]}, "run_times": {"this_property": ["r²SCAN single point with band energies, 5 runs (16 atoms, 180 k-points): from 13 s (bands at 60 k-points) to 48 s (bands at 320 k-points) on 16 vCPUs, summing to 2.2 min.", "BoltzTraP2, band interpolation and Boltzmann transport, 3 runs (16 atoms, 10 bands): from 3 s (60 irreducible k-points) to 5 s (350 irreducible k-points) on 4 vCPUs (Intel Xeon), summing to 12 s.", "Together these used 36 vCPU-minutes."]}}